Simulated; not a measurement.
{"formula": "NbNi5Zn2", "space_group": "I4/mmm", "property": "optical response and colour of a metal", "method": {"name": "r²SCAN", "program": "dft", "known_error": "In our tests on 21 metals, its reflectance near 633 nm missed the measured one by 4 percentage points in the median, but by 19 to 28 in copper, TiN and AuAl₂, and in an earlier test by 38 in VN."}, "notes": ["The spectrum is that of independent particles, without local fields or spin–orbit coupling. The free electrons' damping isn't calculated, but taken as 0.1 eV. The transitions between bands are smeared by 0.1 eV, and their lifetimes, which would smooth peaks and dips, are left out.", "A reflectance is a flat surface's at normal incidence, and the colour is that of its mirror reflection in daylight. They and ε are means over polarisations. The film is free-standing and has that mean ε, and the sunlight is AM1.5G. The sphere is far smaller than the wavelength, and a value for a range is a mean over photon energy.", "The lowest plasmon is taken as the first energy at which ε₁ rises through zero with an ε₂ under 2, or under 5 if that zero is sharp. The strongest peak of energy loss can lie far higher. Over 8 eV ε₁ often grazes zero, so the plasmon can be many eV wide, and another zero could have counted. Its energy hasn't been tested against measurement."], "structure": {"cell": {"a": 3.67, "c": 14.041}, "sites": [["Nb", "2a", 0, 0, 0], ["Ni", "2b", 0, 0, 0.5], ["Ni", "8g", 0, 0.5, 0.1262], ["Zn", "4e", 0, 0, 0.2527]], "relaxed_in": "r²SCAN", "starting_structure": "a calculated one from the Alexandria database"}, "values": {"unscreened_plasma_energy_of_free_electrons_eV": 3.08, "least_unscreened_plasma_energy_over_polarisations_eV": 2.63, "polarisation_of_plasmon_and_onset": "across c", "lowest_plasmon_eV": 15.06, "interband_onset_eV": null, "reflectance_percent": {"450 nm": 65, "550 nm": 64, "633 nm": 67, "650 nm": 66}, "permittivity_at_633_nm": {"ε1": -3.8, "ε2": 48}, "interband_ε2": {"0.5 eV": 54, "0.75 eV": 28, "1 eV": 36, "1.25 eV": 42, "1.5 eV": 40, "2 eV": 44, "3 eV": 18, "5 eV": 6.9}, "plasmonic_quality_−ε1/ε2_at_633_nm": 0.08, "colour_CIELAB": {"L*": 84, "a*": 3, "b*": 1, "C*": 3}, "sunlight_absorbed_by_an_opaque_piece_percent": 38, "daylight_through_a_10_nm_film_percent": 12, "width_of_hyperbolic_range_eV": 0.0, "absorption_of_a_small_sphere_in_water_um2_per_um3": {"400 to 700 nm": 9.5, "700 to 1350 nm": 2.7}, "mean_interband_ε2_from_800_to_2500_nm": 37}, "ground_state": {"method": "r²SCAN", "program": "dft", "energy_above_hull_meV_per_atom": 0, "magnetic_order": "none"}, "notes_on_the_results": {"notes": ["The free electrons' plasma energy is 3.08 eV (3.3 across c and 2.6 along c). The plasmon is given for light polarised across c, where the crystal conducts best. That polarisation's ε₁ first rises through zero at 0.56 eV, but with an ε₂ of 34 that is too damped to count as a plasmon. The lowest zero that is sharp, or has little loss, is the plasmon at 15.06 eV.", "Up to 8 eV, the mean ε₂ of the transitions between bands has a local peak of 50 at 1.8 eV. For light polarised across c, the ε₂ of the transitions between bands is already over 1 at 0.3 eV, the lowest energy that is looked at, so no onset is given. A clear window, in which it stays under 1 just above the plasmon, is looked for only where the plasmon lies under 5 eV.", "At 633 nm, by axis, ε is 4.9 + 41i across c and −21 + 62i along c. Depending on the polarisation, it reflects 63% across c and 75% along c, a contrast of 12 points.", "The absorption of a small sphere of it in water has no strong, clear peak between 0.5 and 5 eV, but rises to 76 μm² per μm³ by 5 eV. The sphere's plasmon needs ε₁ near −3.5 and a small ε₂.", "From 1.86 eV to 2.06 eV, ε₁ is negative for one polarisation and positive for another, and that is the widest of several such stretches. But to count as hyperbolic it has to be larger in size than ε₂ in both, and no such range is 0.05 eV wide. Within that stretch it comes nearest at 1.91 eV, where ε is 7.4 + 41i across c and −12 + 68i along c."]}, "run_times": {"this_property": ["r²SCAN single point with independent-particle optics (8 atoms, 675 k-points, 126 bands, k·p interpolation between the k-points): 1.7 min on 4 vCPUs (AMD EPYC)."]}}